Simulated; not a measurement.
{"material": "amorphous Hf₅₇Si₂₆Al₁₇ oxide", "family": "amorphous high-κ oxides", "design": {"base": "Hf", "second": "Si", "second_percent": 26, "third": "Al", "third_percent": 17, "fourth": null, "fourth_percent": 0, "nitrogen": 0}, "nominal_atomic_percent": {"Al": 5.83, "Hf": 19.55, "O": 65.69, "Si": 8.92}, "method": "One cell of this glass, which learned potentials quenched from the melt and DFT then relaxed. One cell's values scatter about the glass's. Springs kept the hot anions from pairing. So fast a quench leaves more disorder than a real glass has, and the composition may really crystallise or unmix. VASP then calculated the cells in r²SCAN+rVV10 at one k-point, without spin. A cell counts as relaxed if no force is over 0.15 eV/Å. A learned potential proposes how the ions follow a strain or a field, and directions in which it slides are pinned. That can leave one cell's modulus a fifth too high. The moduli are Voigt's averages, an upper bound. Neighbours are counted within 1.32 times the cation's usual distance to its three nearest anions, and their means are over the cations. The mean bond length averages each kind of bond's median. The formation energy is from the elements' crystals and molecules, whose runs had their own cutoff and k-meshes, with no correction. The electrons' responses are plain r²SCAN's. The spectrum is of independent electrons on a finer mesh, with the empty bands raised by HSE06's shift. Tauc's line is fitted where α is 30,000 to 200,000 per cm, and no gap is given where it ends well below the cells' lowest transitions. The index is at 633 nm, from ε∞ in a finite field, with that spectrum's dispersion.", "check_against_measurements": {"summary": "Against measurements on dense films and bulk glasses of oxides and oxynitrides, this method's mean error, and its root-mean-square error in a change, were: density 1% low and 5% (45 cases); Young's modulus 18% low and 21% (29 cases); index 1% high and 3% (34 cases); dielectric constant κ 3% low and 37% (76 cases); Tauc gap 13% low and 23% (31 cases, and 1 with no value). Over amorphous materials of all sorts, they were 1% high and 2% for 50 bond lengths, and 1% high and 13% for 53 coordination numbers. No formation energy or thermal conductivity was compared.", "properties": {"density": {"bar": "met", "least_change_taken_as_resolved": "12%"}, "Young's modulus": {"bar": "missed, with an error in a change of 21% (23% among films), against a bar of 11% and 64% for predicting no change", "least_change_taken_as_resolved": "26%"}, "refractive index": {"bar": "missed, with an error in a change of 4.1% among films, against a bar of 3.5% and 19% for predicting no change", "least_change_taken_as_resolved": "7%"}, "dielectric constant κ": {"bar": "missed, with an error in a change of 37% (45% among films), against a bar of 15% and 90% for predicting no change", "least_change_taken_as_resolved": "57%"}, "Tauc gap": {"bar": "missed, with an error in a change of 23%, against a bar of 9% and 39% for predicting no change", "least_change_taken_as_resolved": "26%"}, "mean bond length": {"bar": "missed, with an error in a change of 2.7% among films, against a bar of 2% and 22% for predicting no change", "least_change_taken_as_resolved": "4%"}, "mean coordination number": {"bar": "missed, with an error in a change of 13% (15% among films), against a bar of 10% and 69% for predicting no change", "least_change_taken_as_resolved": "17%"}}}, "atoms_in_the_cell": {"Al": 6, "Hf": 20, "O": 67, "Si": 9}, "density_g_per_cm3": 6.592, "youngs_modulus_gpa": 112.326, "mean_coordination": 5.286, "mean_bond_length_angstrom": 1.957, "formation_energy_ev_per_atom": -3.409, "bulk_modulus_gpa": 68.734, "shear_modulus_gpa": 45.749, "failures": [], "structure_from_the_learned_potential": {"cubic_cell_side_angstrom": 10.876, "positions_angstrom": {"Al": [[0.247, 9.061, 6.096], [9.476, 2.144, 4.271], [9.597, 0.252, 1.913], [8.879, 4.024, 2.392], [0.968, 4.131, 3.172], [2.39, 1.804, 8.867]], "Hf": [[1.53, 0.751, 3.22], [10.354, 1.563, 7.696], [8.733, 2.458, 10.086], [2.712, 9.2, 8.428], [0.752, 10.611, 10.628], [3.456, 8.827, 0.689], [2.64, 5.087, 0.384], [6.915, 10.652, 4.277], [9.068, 6.147, 6.951], [6.794, 1.483, 1.663], [5.781, 7.838, 5.131], [10.25, 5.181, 10.222], [4.332, 2.731, 3.689], [1.319, 3.659, 5.978], [8.52, 9.336, 7.323], [7.279, 2.848, 6.446], [1.305, 6.267, 7.93], [4.445, 5.886, 7.47], [6.129, 8.392, 8.956], [6.714, 7.472, 1.946]], "O": [[5.663, 3.298, 2.095], [10.339, 0.719, 3.581], [7.923, 10.766, 2.594], [5.693, 1.147, 3.406], [0.501, 0.874, 1.416], [3.922, 2.054, 8.209], [1.325, 2.448, 7.63], [8.616, 7.853, 2.105], [3.166, 0.769, 4.56], [3.687, 4.666, 3.173], [10.266, 6.461, 8.589], [2.581, 2.322, 10.527], [8.436, 4.32, 6.401], [3.156, 7.044, 8.447], [8.237, 5.137, 9.444], [3.129, 1.847, 2.182], [1.554, 2.668, 3.992], [1.654, 8.831, 10.184], [6.837, 2.943, 10.8], [5.076, 1.123, 0.574], [9.758, 7.934, 6.154], [4.36, 9.102, 9.652], [8.222, 2.482, 2.869], [2.269, 9.573, 2.405], [8.588, 1.094, 0.643], [10.311, 6.819, 0.45], [5.282, 8.671, 1.329], [5.775, 6.094, 9.041], [7.304, 9.414, 5.868], [1.189, 4.542, 1.542], [8.282, 1.99, 8.027], [0.33, 7.738, 2.717], [7.182, 7.546, 10.558], [1.741, 0.155, 8.827], [10.256, 3.344, 9.15], [8.019, 1.392, 5.215], [4.992, 9.818, 4.931], [3.062, 6.901, 0.833], [7.877, 7.531, 7.917], [7.168, 6.311, 5.477], [9.304, 3.93, 0.695], [4.152, 6.237, 5.436], [7.229, 9.959, 8.677], [5.721, 6.388, 3.466], [3.48, 3.163, 5.631], [5.206, 1.371, 6.093], [10.267, 10.45, 6.909], [10.177, 3.8, 3.554], [1.111, 9.413, 4.613], [7.903, 5.296, 3.053], [1.335, 8.258, 7.211], [10.446, 2.426, 5.824], [6.703, 8.695, 3.574], [2.803, 10.816, 0.363], [1.4, 5.269, 9.726], [1.665, 5.206, 4.478], [2.79, 7.368, 3.674], [5.285, 7.817, 7.14], [5.524, 3.813, 7.228], [3.434, 10.319, 6.936], [2.645, 4.864, 7.248], [0.145, 5.227, 6.561], [6.172, 3.85, 4.66], [10.182, 0.754, 9.573], [6.54, 5.43, 0.669], [10.22, 9.559, 1.035], [4.376, 4.22, 10.814]], "Si": [[3.495, 1.38, 0.638], [6.769, 5.299, 4.197], [4.118, 0.074, 5.659], [5.771, 3.962, 0.631], [7.04, 5.992, 10.054], [1.612, 8.45, 3.38], [4.423, 2.662, 6.862], [3.155, 5.846, 4.163], [10.085, 7.97, 1.533]]}}, "structure_relaxed_by_dft": {"cubic_cell_side_angstrom": 10.84, "positions_angstrom": {"Al": [[0.239, 9.036, 6.067], [9.436, 2.139, 4.266], [9.563, 0.237, 1.919], [8.846, 4.01, 2.386], [0.96, 4.139, 3.142], [2.39, 1.818, 8.841]], "Hf": [[1.516, 0.75, 3.21], [10.366, 1.563, 7.682], [8.708, 2.412, 10.044], [2.687, 9.17, 8.4], [0.721, 10.578, 10.587], [3.449, 8.801, 0.678], [2.644, 5.048, 0.401], [6.877, 10.611, 4.271], [9.038, 6.127, 6.924], [6.769, 1.461, 1.659], [5.736, 7.818, 5.123], [10.251, 5.133, 10.213], [4.305, 2.717, 3.669], [1.315, 3.663, 5.94], [8.493, 9.317, 7.306], [7.255, 2.825, 6.431], [1.303, 6.246, 7.906], [4.438, 5.868, 7.462], [6.121, 8.378, 8.952], [6.707, 7.436, 1.95]], "O": [[5.625, 3.275, 2.074], [10.301, 0.714, 3.573], [7.895, 10.715, 2.596], [5.657, 1.138, 3.397], [0.493, 0.883, 1.402], [3.934, 2.038, 8.198], [1.353, 2.471, 7.592], [8.605, 7.818, 2.158], [3.142, 0.778, 4.544], [3.649, 4.661, 3.105], [10.237, 6.415, 8.573], [2.57, 2.347, 10.5], [8.415, 4.295, 6.34], [3.146, 7.034, 8.426], [8.23, 5.104, 9.41], [3.119, 1.825, 2.166], [1.57, 2.683, 3.956], [1.626, 8.801, 10.137], [6.817, 2.906, 10.752], [5.062, 1.095, 0.561], [9.717, 7.91, 6.123], [4.331, 9.069, 9.617], [8.179, 2.478, 2.873], [2.274, 9.57, 2.385], [8.561, 1.073, 0.659], [10.263, 6.788, 0.455], [5.27, 8.632, 1.312], [5.773, 6.088, 9.026], [7.26, 9.375, 5.856], [1.119, 4.533, 1.495], [8.268, 1.992, 7.994], [0.366, 7.697, 2.709], [7.188, 7.526, 10.55], [1.689, 0.19, 8.782], [10.265, 3.292, 9.134], [7.99, 1.378, 5.201], [4.954, 9.783, 4.921], [3.042, 6.873, 0.831], [7.863, 7.519, 7.921], [7.128, 6.291, 5.477], [9.257, 3.892, 0.692], [4.134, 6.204, 5.426], [7.198, 9.957, 8.655], [5.679, 6.36, 3.456], [3.47, 3.156, 5.61], [5.19, 1.365, 6.074], [10.241, 10.419, 6.874], [10.143, 3.789, 3.552], [1.12, 9.4, 4.594], [7.87, 5.282, 3.051], [1.327, 8.227, 7.174], [10.422, 2.407, 5.806], [6.655, 8.665, 3.558], [2.78, 10.784, 0.318], [1.424, 5.244, 9.7], [1.659, 5.22, 4.444], [2.831, 7.381, 3.664], [5.27, 7.797, 7.134], [5.513, 3.814, 7.214], [3.388, 10.311, 6.918], [2.647, 4.848, 7.222], [0.136, 5.228, 6.518], [6.121, 3.829, 4.641], [10.086, 0.704, 9.533], [6.542, 5.399, 0.678], [10.191, 9.516, 1.052], [4.383, 4.217, 10.734]], "Si": [[3.483, 1.371, 0.623], [6.732, 5.279, 4.193], [4.09, 0.083, 5.645], [5.763, 3.937, 0.613], [7.046, 5.975, 10.031], [1.633, 8.441, 3.364], [4.409, 2.665, 6.849], [3.16, 5.842, 4.127], [10.06, 7.931, 1.549]]}}, "run_times": ["melt and quench on the learned potential PET-MAD-S 1.6 (with VASP's single points, to correct its pressure), 6 runs (99 to 102 atoms): 5,578 to 7,244 s each on 4 vCPUs (AMD EPYC).", "r²SCAN+rVV10 relaxation in VASP, 6 runs (99 to 102 atoms): 221 to 724 s each on 16 vCPUs (AMD EPYC, Intel Xeon).", "r²SCAN response to a field in VASP, 4 runs (99 to 102 atoms): 1,252 to 2,343 s each on 16 vCPUs (AMD EPYC).", "r²SCAN+rVV10 force constants in VASP, 4 runs (99 to 102 atoms): 598 to 960 s each on 16 vCPUs (AMD EPYC).", "r²SCAN+rVV10 elastic constants in VASP, 6 runs (99 to 102 atoms): 812 to 1,146 s each on 16 vCPUs (AMD EPYC, Intel Xeon).", "HSE06 levels in VASP, 4 runs (99 to 102 atoms): 157 to 244 s each on 16 vCPUs (AMD EPYC, Intel Xeon).", "r²SCAN optical spectrum in VASP, 4 runs (99 to 102 atoms): 446 to 783 s each on 16 vCPUs (AMD EPYC, Intel Xeon)."]}